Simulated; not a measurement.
{"what": "The passage of one P atom through monolayer h-BN with a four-atom hole (one N and its three neighbours) whose 6 rim atoms each carry one H.", "series": ["Non-metal atoms through monolayer h-BN with a four-atom hole (one N and its three neighbours) whose 6 rim atoms each carry one H (the atom changes)", "P atoms through openings in monolayer h-BN (the opening changes)"], "method": "Plane-wave PAW DFT in VASP 6.6.1, with Gaussian smearing of 0.01 eV, and a correction of the energy for the cell's dipole. Structures, and every value that names no other method, are from r²SCAN+rVV10 on Γ alone, at its own lattice constant. Structures, paths and vibrations are on quicker settings (450 eV, coarser grids and softer datasets), and the values under energies are single points at 500 eV. At each minimum and top the next lower total moment was tried too. So was the next higher, if the free guest and the empty sheet have that much, if moments were opposed, or if the gap for turning a spin was under 1.2 eV. Where a low-lying state had two or more unpaired electrons on separate atoms, one start with those opposed was tried as well. The values of HSE06+D3(BJ), rev-vdW-DF2, RPBE+D3(0) are single points at those structures, from r²SCAN+rVV10's lowest spin state and any of another total within 0.4 eV, and not their own minima or saddles. D3 is added by the library dftd3, with no three-body term. The periodic cell is neutral, with one guest, and the sheet free-standing, with no substrate or field. Spin is collinear, with no spin–orbit coupling. Energies are static, with no zero-point or thermal terms, except where they say so.", "search": "The learned potential PET-MAD-S 1.6 proposed the structures: it dropped the atom on up to ten spots of each face (or of one, where they're alike) and put it at 16 random places in the sheet, all within 3.1 Å of the defect's middle, and relaxed 4 ways through, of which 2 had their minima relaxed in DFT. The minima and tops given here were then relaxed in r²SCAN+rVV10, with every atom free and the cell fixed, by our own optimiser. A hop's images were roughly relaxed across it, each with a spring to its proposed place, and its saddle was then converged with no spring. A saddle's order was tested only in the guest's own vibrations. The atom was also dropped into the widest channel in r²SCAN+rVV10 itself, and straight over the potential's best landing if that lay within the sheet and no other drop had reached it. The potential disfavours an unbonded atom, so DFT also followed the way straight through the widest channel. The path is the lowest over all those hops, which may be joined through copies by symmetry. Hops that looked far lower than the highest weren't climbed. No path was tried on which the atom stays behind in place of one of the sheet's, or carries one away, so a lower route may exist.", "lab_check": "This kind missed its only measured barrier: r²SCAN+rVV10 gives 4.2 eV for H through flat graphene, four times the 1.0 eV that one lab infers for it (Sun et al., arXiv:1912.09220), perhaps of another process. H's binding to graphene is within 3% of a value inferred from its lifetime on graphite, and Si's bond in graphene's vacancy within 4% of its imaged length. Six of seven observed sites or moments are right. The exception is H on h-BN, which is seen on B in a thin film, and here rests unbonded. Nothing is checked for the chalcogenides, or for a barrier at a defect.", "known_errors": "The search can miss a lower path or minimum. Two random cases that were searched again, harder and from another seed, gave the same within 1 meV, which is too few to say how often. The cell's size is still untested for atoms. The other functionals are at the main one's lattice constant, so part of their spread is strain. In graphene and h-BN, RPBE gains about 0.8 eV for each Å by which the sheet's bonds lengthen in all, which can be most of a low barrier, and rev-vdW-DF2 a third of that. ", "definitions": "A minimum counts if the guest has pulled none of the sheet's atoms from its place and lies within 3.9 Å of the defect's axis, or else only where no other was found. A landing is the lowest such one that an atom dropped from that side relaxed into, which can lie within the sheet, or any lower one on the paths at over 0.5 Å from the middle on that side, if the way from there has the same top. A barrier is the path's top over that landing, so it leaves out the energy to get away again afterwards. The binding energy is the free atom's and the empty sheet's, less that of the deepest minimum that counts, which needn't lie on the path. A height is over the sheet's middle plane, as that lies about the atom. ", "empty_sheet": {"cell": "B33N35H6", "lattice_constant_A": 2.498, "faces_are_alike": true, "widest_straight_channel_radius_to_the_nuclei_A": 1.78, "buckling_A": 1.87, "cell_moment_muB": 0, "gap_between_the_cells_levels_at_Γ_eV": {"r²SCAN+rVV10": 4.97, "HSE06+D3(BJ)": 5.49}, "about": "It was relaxed from the lowest form that an earlier search, in our DFT code, had found from starts near the plain cut. One whose atoms have hopped to other sites could be lower.", "largest_move_as_the_opening_relaxed_A": 1.53}, "free_atom_moment_muB": {"r²SCAN+rVV10": 3.0, "HSE06+D3(BJ)": 3.0, "rev-vdW-DF2": 3.0, "RPBE+D3(0)": 3.0}, "outcome": "In r²SCAN+rVV10 the top lies 1.1 eV over the free atom, so a landed atom leaves the sheet more easily than it passes, unless leaving has as high a barrier, which wasn't calculated. In r²SCAN+rVV10 the cell's moment is 3 μB at the upper landing and 1 at the top, so the barrier assumes that the spin changes freely on the way.", "energies": {"barrier_from_above_eV": {"r²SCAN+rVV10": 1.32, "HSE06+D3(BJ)": 1.36, "rev-vdW-DF2": 1.04, "RPBE+D3(0)": 1.26}, "binding_energy_eV": {"r²SCAN+rVV10": 0.19, "HSE06+D3(BJ)": 0.21, "rev-vdW-DF2": 0.2, "RPBE+D3(0)": 0.16}, "top_over_the_free_atom_eV": {"r²SCAN+rVV10": 1.13, "HSE06+D3(BJ)": 1.15, "rev-vdW-DF2": 0.84, "RPBE+D3(0)": 1.1}, "deepest_minimum_over_an_adatom_on_the_perfect_sheet_eV": {"r²SCAN+rVV10": -0.05, "HSE06+D3(BJ)": -0.05, "rev-vdW-DF2": -0.04, "RPBE+D3(0)": -0.02}, "top_over_an_adatom_on_the_perfect_sheet_eV": {"r²SCAN+rVV10": 1.27, "HSE06+D3(BJ)": 1.32, "rev-vdW-DF2": 1.0, "RPBE+D3(0)": 1.24}}, "agreement": {"barrier_from_above": "The 4 functionals span 0.32 eV (24% of r²SCAN+rVV10's value), and agree on the sign.", "binding_energy": "The 4 functionals span 0.050 eV (26% of r²SCAN+rVV10's value), and agree on the sign.", "top_over_the_free_atom": "The 4 functionals span 0.31 eV (27% of r²SCAN+rVV10's value), and agree on the sign.", "note": "At the top the sheet's bonds are 0.49 Å longer in all than at the landing. By a fit across our cases, that alone lowers RPBE+D3(0)'s value by about 0.4 eV, as the sheet isn't at its own lattice constant, so the spread here isn't that of the fully relaxed methods."}, "the_guest's_vibrations_per_cm": {"about": "Harmonic, and negative where imaginary. The sheet is held still, so the top's lowest, which is taken as the one along the path, can be real. Those under about 100, or 200 for H, are within the noise.", "at_the_landing_from_above": [-36, 52, 72], "at_the_top": [-44, 253, 332]}, "what_zero_point_energy_would_add_to_the_barrier_eV": 0.03, "rates": {"about": "Passages a second of an atom at the upper landing, by harmonic transition-state theory with no tunnelling: the prefactor times exp(−barrier/kT). The prefactor has only the guest's own vibrations and zero-point energy, with the sheet held still and soft or imaginary modes taken as at least 50 cm⁻¹, so it's rough, by a factor of ten or more. It leaves out getting away on the far side, and the atom's leaving, pairing or etching the sheet by easier ways.", "at_25_C": {"log10_of_the_prefactor_per_s": 10.8, "log10_of_the_rate_per_s": {"r²SCAN+rVV10": -11.6, "HSE06+D3(BJ)": -12.2, "rev-vdW-DF2": -6.8, "RPBE+D3(0)": -10.5}, "spread_in_decades": 5.4}, "at_400_C": {"log10_of_the_prefactor_per_s": 10.8, "log10_of_the_rate_per_s": {"r²SCAN+rVV10": 0.9, "HSE06+D3(BJ)": 0.6, "rev-vdW-DF2": 3.0, "RPBE+D3(0)": 1.4}, "spread_in_decades": 2.4}}, "landing_from_above": {"height_A": 3.08, "nearest_neighbours_A": {"H": [2.86, 2.88]}, "moment_in_the_guest's_paw_sphere_muB": 1.22, "guest_bader_charge_e": 0.02, "largest_move_of_a_sheet_atom_A": 0.11, "cell_moment_muB": {"r²SCAN+rVV10": 3.0, "HSE06+D3(BJ)": 3.0, "rev-vdW-DF2": 3.0, "RPBE+D3(0)": 3.0}, "gap_between_the_cells_levels_at_Γ_eV": {"r²SCAN+rVV10": 2.07, "HSE06+D3(BJ)": 2.92}}, "top_of_the_path": {"height_A": -0.01, "nearest_neighbours_A": {"N": [1.9]}, "moment_in_the_guest's_paw_sphere_muB": 0.39, "guest_bader_charge_e": -0.06, "largest_move_of_a_sheet_atom_A": 1.12, "cell_moment_muB": {"r²SCAN+rVV10": 1.0, "HSE06+D3(BJ)": 1.0, "rev-vdW-DF2": 1.0, "RPBE+D3(0)": 1.0}, "gap_between_the_cells_levels_at_Γ_eV": {"r²SCAN+rVV10": 1.67, "HSE06+D3(BJ)": 2.35}, "energy_of_deforming_the_sheet_alone_eV": 1.34}, "held_in_the_widest_channel": {"about": "In r²SCAN+rVV10 on the quicker settings, with the atom held at the height at which that is narrowest, and all else roughly relaxed on a spring. It needn't be a minimum or a saddle.", "over_the_free_atom_eV": 1.77}, "path": {"about": "From above to below, in r²SCAN+rVV10 on the quicker settings. Energies count from the landing from above, and the images' include the smearing's entropy. Images are only roughly relaxed, on springs, and can lie a few per cent over a saddle. Of two humps in a hop that mirror each other only one was climbed.", "steps": [{"minimum_eV": 0.0, "height_A": 3.08, "nearest_neighbours_A": {"H": [2.86, 2.88]}}, {"hop": "climbed", "top_eV": 1.28, "images_height_A": [3.08, 2.81, 2.59, 2.29, 2.06, 1.83, 1.57, 1.37, 1.94, 1.06, 0.75, 0.42, -0.01, -0.23, -0.6, -0.91, -1.17, -1.37, -1.6, -1.83, -2.03, -2.24, -2.55, -2.81, -3.08], "images_eV": [0.0, 0.02, 0.06, 0.16, 0.27, 0.43, 0.71, 1.06, 1.19, 1.09, 1.12, 1.22, 1.28, 1.26, 1.13, 1.02, 1.03, 1.0, 0.68, 0.44, 0.28, 0.17, 0.07, 0.02, 0.0], "images_cell_moment_muB": [3.0, 3.0, 3.0, 3.0, 3.0, 3.0, 3.0, 3.0, 1.0, 1.0, 1.0, 1.0, 1.0, 1.0, 1.0, 1.0, 1.0, 3.0, 3.0, 3.0, 3.0, 3.0, 3.0, 3.0, 3.0], "its_dips_relaxed": [{"minimum_eV": 0.79, "height_A": 1.75, "nearest_neighbours_A": {"N": [1.93]}}]}, {"minimum_eV": 0.0, "height_A": -3.08, "nearest_neighbours_A": {"H": [2.86, 2.88]}}], "crosses_this_far_from_the_axis_A": 0.8}, "structures": {"about": "Cartesian positions in Å, from r²SCAN+rVV10, of the guest and then of 24 of the sheet's atoms about its way.", "cell": [[14.99, 0.0, 0.0], [-7.495, 12.982, 0.0], [0.0, 0.0, 14.0]], "empty": ["B -2.49 2.89 -0.25", "N -1.26 2.26 -0.65", "B 1.25 -3.62 0.21", "N 1.31 -2.20 0.04", "N 2.56 -0.04 -0.02", "B 0.00 2.96 -0.66", "N 1.26 2.32 -0.93", "N 0.00 4.36 -0.33", "B 2.53 -1.46 0.01", "B 3.76 0.72 -0.21", "B 2.51 2.92 -0.55", "N -3.77 -2.18 0.33", "B -3.75 0.71 0.25", "N -2.59 -0.04 0.66", "N -3.71 2.14 0.00", "B -1.27 -3.64 0.55", "B -2.56 -1.48 0.67", "N -1.39 -2.25 0.94", "H -0.58 -1.80 1.33", "H -1.76 0.47 0.91", "H -1.29 1.28 -0.89", "H 1.27 1.39 -1.31", "H 1.70 0.47 0.15", "H 0.45 -1.71 -0.14"], "landing_from_above": ["P 0.50 0.91 2.60", "B -2.49 2.89 -0.26", "N -1.26 2.27 -0.67", "B 1.25 -3.62 0.19", "N 1.31 -2.20 -0.02", "N 2.56 -0.05 -0.12", "B 0.00 2.97 -0.66", "N 1.26 2.34 -0.95", "N 0.00 4.36 -0.30", "B 2.53 -1.47 -0.06", "B 3.76 0.72 -0.25", "B 2.51 2.93 -0.55", "N -3.77 -2.18 0.33", "B -3.75 0.71 0.23", "N -2.58 -0.04 0.62", "N -3.72 2.14 -0.01", "B -1.27 -3.63 0.55", "B -2.56 -1.47 0.65", "N -1.38 -2.24 0.91", "H -0.56 -1.77 1.27", "H -1.75 0.47 0.86", "H -1.28 1.29 -0.92", "H 1.26 1.42 -1.36", "H 1.70 0.45 0.04", "H 0.45 -1.72 -0.21"], "top_of_the_path": ["P -0.79 0.14 0.08", "B -2.47 2.95 -0.53", "N -1.32 2.47 -1.23", "B 1.26 -3.62 0.39", "N 1.33 -2.21 0.24", "N 2.56 -0.04 -0.03", "B -0.01 3.04 -0.98", "N 1.25 2.37 -1.15", "N 0.01 4.40 -0.48", "B 2.53 -1.46 0.11", "B 3.75 0.72 -0.25", "B 2.50 2.92 -0.68", "N -3.75 -2.20 0.36", "B -3.72 0.73 0.17", "N -2.54 -0.02 0.83", "N -3.66 2.13 -0.17", "B -1.28 -3.69 0.75", "B -2.57 -1.56 0.82", "N -1.46 -2.35 1.27", "H -0.64 -1.85 1.61", "H -2.45 0.35 1.78", "H -1.34 1.50 -1.54", "H 1.25 1.42 -1.50", "H 1.70 0.46 0.17", "H 0.47 -1.69 0.10"]}, "run_times": ["r²SCAN+rVV10 relaxations of the perfect sheet's unit in VASP, at eight lattice constants (2 atoms): 412 s on 8 vCPUs (AMD EPYC).", "r²SCAN+rVV10 relaxation in VASP, with any trials of other spin states, 12 runs (74 to 75 atoms): 280 to 5,994 s each on 16 vCPUs (AMD EPYC, Intel Xeon).", "a search for resting places and paths, by the learned potential PET-MAD-S 1.6 (75 atoms): 644 s on 8 vCPUs (AMD EPYC).", "r²SCAN+rVV10 relaxation of one image across its path, in VASP, 80 runs (75 atoms): 645 to 7,184 s each on 16 vCPUs (AMD EPYC, Intel Xeon).", "r²SCAN+rVV10 search for the lowest crossing of two spin states, in VASP, 5 runs (75 atoms): 9,469 to 18,270 s each on 16 vCPUs (AMD EPYC, Intel Xeon).", "r²SCAN+rVV10 search for a saddle in VASP, which didn't settle, 7 runs (75 atoms): 3,509 to 8,382 s each on 16 vCPUs (AMD EPYC).", "r²SCAN+rVV10 search for a saddle in VASP, with the guest's vibrations and any trials of other spin states there, 6 runs (75 atoms): 3,426 to 10,404 s each on 16 vCPUs (AMD EPYC, Intel Xeon).", "single points in VASP, with any trials of other spin states, by r²SCAN+rVV10, rev-vdW-DF2, RPBE+D3(0), 3 runs (74 to 75 atoms): 448 to 1,523 s each on 16 vCPUs (AMD EPYC, Intel Xeon).", "single points in VASP, with any trials of other spin states, by r²SCAN+rVV10, HSE06+D3(BJ), 3 runs (74 to 75 atoms): 251 to 1,035 s each on 32 vCPUs (AMD EPYC, Intel Xeon).", "single points in VASP, with any trials of other spin states, by r²SCAN+rVV10 (74 atoms): 177 s on 16 vCPUs (Intel Xeon).", "the guest's vibrations by finite differences, in r²SCAN+rVV10, in VASP (75 atoms): 1,385 s on 16 vCPUs (AMD EPYC).", "single points in VASP, with any trials of other spin states, by r²SCAN+rVV10, rev-vdW-DF2, RPBE+D3(0) (1 atoms): 434 s on 8 vCPUs (AMD EPYC).", "single points in VASP, with any trials of other spin states, by r²SCAN+rVV10, HSE06+D3(BJ) (1 atoms): 282 s on 8 vCPUs (AMD EPYC).", "single points in VASP, with any trials of other spin states, by r²SCAN+rVV10 (1 atoms): 112 s on 8 vCPUs (AMD EPYC)."]}